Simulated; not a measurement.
{"material": "amorphous Ta₅₈Bi₂₅Zn₉Ti₈ oxide", "nominal_atomic_percent": {"Bi": 8.13, "O": 67.48, "Ta": 18.86, "Ti": 2.6, "Zn": 2.93}, "how_its_cells_were_made": "The learned potential PET-MAD-S 1.6 cooled 6 melts of about 100 atoms (starting temperature 4100 to 4500 K) at 91 to 99 K/ps, with its pressure corrected to DFT's, to 45% of their starting temperature, and then to 300 K in a few ps. VASP, in r²SCAN+rVV10 without spin, then relaxed each glass's atoms and volume at 0 K. Springs kept the hot anions from pairing. So fast a quench leaves more disorder than a real glass has, and the composition may really crystallise or unmix.", "cell": "Number 3 of 6. One cell's values scatter about the glass's.", "atoms_in_the_cell": {"Bi": 8, "O": 66, "Ta": 18, "Ti": 3, "Zn": 3}, "structure": {"method": "A learned potential's quench, last relaxed in r²SCAN+rVV10 by our DFT code.", "cubic_cell_side_angstrom": 11.043, "positions_angstrom": {"Bi": [[5.37, 8.31, 10.36], [2.94, 7.13, 2.16], [6.26, 10.94, 1.8], [7.89, 3.25, 10.87], [5.31, 6.77, 6.85], [2.53, 9.16, 6.45], [10.69, 6.71, 6.11], [2.38, 1.93, 6.82]], "O": [[2.77, 6.76, 6.82], [6.81, 9.48, 0.34], [5.95, 1.85, 9.14], [8.75, 5.31, 8.76], [9.05, 11.02, 7.21], [6.98, 4.79, 1.07], [1.53, 3.67, 0.98], [0.91, 10.76, 6.0], [8.85, 2.44, 7.8], [9.25, 5.63, 2.21], [4.72, 3.74, 10.71], [5.85, 3.7, 3.48], [5.8, 7.17, 1.15], [7.13, 5.65, 6.22], [6.5, 2.22, 1.1], [4.38, 5.45, 8.37], [8.63, 8.41, 2.07], [0.11, 10.44, 8.73], [6.59, 9.52, 3.59], [7.59, 8.92, 5.89], [5.03, 0.75, 4.77], [10.46, 5.21, 10.85], [9.85, 1.52, 10.28], [3.8, 2.45, 1.96], [2.09, 10.92, 10.54], [9.88, 9.64, 4.36], [8.59, 9.98, 9.57], [10.28, 1.88, 5.37], [1.39, 9.96, 3.14], [8.39, 7.22, 10.87], [1.71, 1.4, 4.08], [1.86, 8.76, 0.7], [9.74, 4.78, 6.35], [10.07, 0.89, 3.1], [6.55, 4.13, 8.45], [3.5, 10.89, 7.21], [2.69, 3.9, 9.25], [9.27, 7.01, 4.65], [0.78, 5.41, 4.92], [2.54, 6.14, 10.34], [3.97, 10.36, 1.74], [10.68, 10.32, 0.53], [2.12, 4.36, 6.88], [2.24, 8.62, 8.66], [4.66, 8.94, 5.68], [1.06, 6.13, 1.94], [7.09, 6.85, 3.43], [0.62, 2.05, 8.09], [7.64, 0.41, 4.87], [7.4, 3.0, 5.81], [9.28, 7.83, 7.99], [4.64, 5.52, 5.29], [1.13, 1.19, 1.55], [2.81, 3.9, 4.11], [8.49, 0.07, 1.16], [3.54, 1.77, 8.72], [6.32, 10.76, 7.25], [0.27, 3.56, 3.12], [2.68, 7.03, 4.21], [3.92, 5.13, 1.64], [0.44, 6.17, 8.52], [9.58, 2.99, 1.24], [10.62, 8.21, 10.32], [4.77, 10.35, 9.91], [4.6, 2.95, 6.8], [6.62, 8.34, 8.58]], "Ta": [[5.95, 10.29, 5.29], [10.79, 4.83, 1.7], [8.4, 8.5, 4.03], [2.07, 2.74, 2.83], [7.52, 6.62, 1.56], [2.96, 4.51, 0.07], [10.17, 1.08, 1.25], [8.58, 1.48, 5.99], [9.87, 6.53, 9.66], [8.03, 4.33, 7.25], [2.2, 10.52, 1.37], [8.09, 9.25, 7.86], [4.93, 0.39, 8.49], [10.22, 1.05, 8.55], [2.3, 5.62, 8.31], [1.12, 9.39, 9.93], [4.75, 3.43, 8.68], [0.28, 10.98, 4.26]], "Ti": [[2.69, 5.46, 5.18], [8.96, 9.39, 0.27], [5.34, 3.53, 1.74]], "Zn": [[5.45, 2.65, 5.08], [6.37, 5.35, 4.35], [10.81, 3.75, 5.02]]}}, "density": {"method": "The volume that VASP's r²SCAN+rVV10 gave after the learned potential's quench.", "known_error": "It was 4% from the measured density (root mean square) in 45 oxide glasses and dense films.", "g_per_cm3": 7.8}, "thermal_conductivity": {"method": "Calculated by the harmonic theory of Allen and Feldman, in r²SCAN+rVV10 without spin, by our plane-wave PAW DFT code. That relaxed the cell's atoms again at its volume, to 0.003 eV/Å, and found its force constants by perturbation theory, at 500 eV and Γ. They were interpolated to 4×4×4 wavevectors, with the long-ranged forces of the Born charges. A mode's diffusivity sums its couplings to the others by the heat flux, and we gave that sum's delta function a Gaussian's standard deviation of 1 meV, which is four spacings of the lower half of the modes. The modes have Bose–Einstein statistics, and the structure is frozen at every temperature. Anharmonicity, the long free paths of sound waves, any electrons' heat and a film's interfaces are left out.", "known_error": "It usually reads low, and it failed its check on films. For about 55 bulk oxide glasses at room temperature, it gave a median 0.8 of the measured value, and 0.65 to 1.1 for eight in ten. About a quarter of those were measured as diffusivities, which we multiplied by our own heat capacities. For 19 oxide and nitride films the median was 0.8 too, but that range was 0.5 to 1.6, and it predicted the changes between one laboratory's films no better than assuming none. In–Zn and In–Ga–Zn oxides read 0.45 to 0.75, and no oxide of Hf or Zr could be checked. Other temperatures are nearly unchecked, and the cold values can be much lower still, as Si₃N₄'s was at 100 K.", "at_300_k_w_per_m_k": 0.681, "along_x_y_and_z_at_300_k_w_per_m_k": [0.694, 0.626, 0.723], "by_temperature_w_per_m_k": {"100 K": 0.334, "150 K": 0.461, "200 K": 0.558, "250 K": 0.629, "300 K": 0.681, "400 K": 0.747, "500 K": 0.784, "600 K": 0.807}}, "dielectric_response": {"method": "Perturbation theory in r²SCAN+rVV10 by our DFT code, on a shifted 2×2×2 mesh, with the ions' part from the harmonic modes at Γ. One soft mode can dominate that part in a cell.", "known_error": "These weren't themselves checked against measurements. In 356 oxide cells both constants were a median 2% above those of a method in VASP, whose static constant erred by about 25% against measured oxides. That one was 1.6 to 1.8 times too high for five of nine films with much La or Zr, and only 0.4 to 0.6 of the four highest measured constants, those of Nb₂O₅, SrTa₂O₆, LaLuO₃ and a bismuth borate.", "electronic_dielectric_constant": 4.78, "static_dielectric_constant": 25.6, "mean_born_charges_e": {"Bi": 4.41, "O": -2.56, "Ta": 6.14, "Ti": 5.31, "Zn": 2.42}}, "run_times": ["r²SCAN+rVV10 relaxation, perturbation theory with a field and Allen–Feldman sums in our DFT code (98 atoms): 587 s on 16 vCPUs (AMD EPYC)."]}